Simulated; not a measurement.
{"title": "On LiF(100), one Li atom takes 1 PMe₃", "sort": "ligand addition", "process": "A model of a step in thermal atomic layer etching. Materials and reagents are varied systematically, so this pair needn't be a known or workable etch.", "surface": "LiF(100). The reacting atom is one of the top Li atoms, chosen for its low coordination. It starts with 5 F as neighbours, of which no F is terminal.", "notation": "Each energy is that of its equation's right side less the left, so it's negative where energy is released. What isn't in square brackets is a gas. PMe₃ is trimethylphosphine.", "series": [{"series": "On fluorides and fluorinated surfaces, a metal atom takes 1 PMe₃", "what_changes": "the surface", "here": "LiF(100)"}, {"series": "On LiF(100), one Li atom takes 1 of a neutral base", "what_changes": "the ligand", "here": "PMe₃"}, {"series": "On LiF(100), one Li atom takes one PMe₃ after another", "what_changes": "their number", "here": 1}], "method": {"slab": "The slab was cut from the crystal, at r²SCAN+rVV10's lattice, as a stoichiometric and nonpolar one whose ending the learned potential PET-MAD chose. Both its sides were relaxed in r²SCAN+rVV10 before its lowest atoms were held. For this record DFT relaxed all but the 60 held atoms of the slab's 150 (Li₇₅F₇₅), in a periodic cell of 11.58 by 11.58 Å at 118° (1.18 nm²) that is 27.5 Å high.", "dft": "Plane-wave PAW DFT in our DFT code, with a cutoff of 570 eV (around which the plane waves fade out), the Γ point alone, Gaussian smearing of 0.02 eV and a dipole correction. Each gas is one molecule in a box, at the same cutoff. Structures were converged on r²SCAN+rVV10's own forces, to 0.03 eV/Å unless a doubt says otherwise, by our optimiser, in which a learned potential only chooses the next point. Each energy is then a single point with a search for lower electronic states, magnetic ones included. The values in HSE06-D3(BJ), rev-vdW-DF2, RPBE and ωB97M-V are such single points on r²SCAN+rVV10's structures, and not those methods' own minima or saddles. RPBE has no dispersion term, so can put a state that dispersion binds, as it does a large adsorbed molecule, far too high.", "search": "Each changed surface was searched with the potential PET-MAD-S 1.6, learned from r²SCAN without spin, with D3(BJ) added, in 144 to 480 relaxations from random starts, short hot dynamics, ligands placed anew and hops of anions. Only forms in which every ligand is whole and bonded to the reacting atom, and no other metal atom has moved by over 1.6 Å, were counted. Those counts include a deeper search, from new starts and with more moves of anions, for the surface without its Li atom and 1 F. The vacancy was also searched without the limit on moves, which gained 0.1 eV at most. Molecules' shapes and spins were searched with the learned potential OrbMol-v2. DFT relaxed the lowest one or few of each, and its own lowest is given. A lower form may exist.", "crystal": "The bulk crystal is LiF in the space group Fm-3m, relaxed in r²SCAN+rVV10, with a 9×9×9 mesh of k-points."}, "known_errors": ["This sort of step hasn't been checked against measurements on surfaces.", "A search with twice the effort and another seed led DFT to a form of one of the changed surfaces over 0.1 eV lower in 11 of 46 repeated cases (by up to 1.33 eV). Those repeats were made without any deeper search. On halides, slabs with 1.5 to 2.1 times the atoms changed 12 cases' energies by 0.076 eV on average (2.1% of their mean size), and by at most 0.22. VASP, on the same structures and where it found the same total moments, changed 26 cases' energies by 0.035 eV on average (1.3% of their mean size), and by at most 0.18. A finer k-mesh changed 24 cases' energies by 0.007 eV on average (0.2% of their mean size), and by at most 0.08.", "With two or more ligands on the atom, one search alone can miss a far lower form. ", "Molecules and crystals passed our check of the changes between like cases, against measured or tabulated enthalpies, which include the vibrations that these energies lack. r²SCAN+rVV10's mean errors, with their shares of the enthalpies' mean size, were 0.17 eV (5%) for 19 sublimations of halides, 0.10 eV (9%) for 13 gaseous dimers and adducts, 0.31 eV (33%) for 9 gas reactions that each exchange two to four F for Cl (half of it from InF₃ alone) and 0.33 eV (35%) for 4 reactions that form gaseous acetylacetonates. In the first two groups its values mostly lie above the enthalpies. On r²SCAN+rVV10's structures the four shares were 4, 8, 50 and 52% in HSE06-D3(BJ); 11, 10, 39 and 46% in rev-vdW-DF2; 43, 42, 41 and 53% in RPBE; 4, 5, 35 and 24% in ωB97M-V.", "Energies are electronic ones, extrapolated to no smearing, with no zero-point, thermal or entropy terms and no spin–orbit coupling. They hold for this slab and coverage, and the slab's size wasn't varied for this case.", "These are differences between minima. No barrier was calculated, nor any decomposition of the ligands, and each gas is the one written molecule, though some would condense or form larger ones."], "values": [{"quantity": "energy to take up the last ligand", "definition": "[the starting surface] + PMe₃ → [the surface with 1 PMe₃ on its Li atom]", "eV": {"r²SCAN+rVV10": -0.43, "HSE06-D3(BJ)": -0.64, "rev-vdW-DF2": -0.34, "RPBE": 0.14, "ωB97M-V": -0.42}, "agreement": "The 4 methods with dispersion agree on the sign, and span 0.30 eV, or 70% of r²SCAN+rVV10's value. RPBE, without dispersion, has the opposite sign to r²SCAN+rVV10."}, {"quantity": "energy for the atom to leave with its ligands", "definition": "[the surface with 1 PMe₃ on its Li atom] → [the surface without its Li atom and 1 F] + LiF(PMe₃)", "eV": {"r²SCAN+rVV10": 3.93, "HSE06-D3(BJ)": 4.09, "rev-vdW-DF2": 3.47, "RPBE": 2.43, "ωB97M-V": 3.82}, "agreement": "The 4 methods with dispersion agree on the sign, and span 0.62 eV, or 16% of r²SCAN+rVV10's value. RPBE, without dispersion, has the same sign as r²SCAN+rVV10."}, {"quantity": "energy for the atom to leave as its plain halide", "definition": "[the starting surface] → [the surface without its Li atom and 1 F] + LiF", "eV": {"r²SCAN+rVV10": 4.18, "HSE06-D3(BJ)": 4.22, "rev-vdW-DF2": 3.79, "RPBE": 3.25, "ωB97M-V": 4.07}, "agreement": "The 4 methods with dispersion agree on the sign, and span 0.43 eV, or 10% of r²SCAN+rVV10's value. RPBE, without dispersion, has the same sign as r²SCAN+rVV10."}, {"quantity": "energy of the whole removal from this site", "definition": "[the starting surface] + PMe₃ → [the surface without its Li atom and 1 F] + LiF(PMe₃)", "eV": {"r²SCAN+rVV10": 3.5, "HSE06-D3(BJ)": 3.46, "rev-vdW-DF2": 3.12, "RPBE": 2.57, "ωB97M-V": 3.4}, "agreement": "The 4 methods with dispersion agree on the sign, and span 0.38 eV, or 11% of r²SCAN+rVV10's value. RPBE, without dispersion, has the same sign as r²SCAN+rVV10."}, {"quantity": "energy of the whole removal from the bulk crystal", "definition": "[one Li atom's share of the bulk crystal] + PMe₃ → LiF(PMe₃)", "eV": {"r²SCAN+rVV10": 2.34, "HSE06-D3(BJ)": 2.36, "rev-vdW-DF2": 2.06, "RPBE": 1.66, "ωB97M-V": 2.26}, "agreement": "The 4 methods with dispersion agree on the sign, and span 0.30 eV, or 13% of r²SCAN+rVV10's value. RPBE, without dispersion, has the same sign as r²SCAN+rVV10."}], "states": {"about": "All of these are r²SCAN+rVV10's, unless a key names another method. An atom's number is its place in the cell, and a bonded neighbour is any atom within about 1.3 times the sum of the covalent radii. A slab's gap and edges are those of the whole thin slab at its k-points, surface states and underside included, so they aren't the material's own. Where a molecule has no bound empty level, its LUMO is a state of its box. The dipole is the whole cell's, and is positive where its positive end is on top. Numbers differ from state to state. Positions are those of the reacting atom, its ligands and their bonded neighbours, or of the atoms around a vacancy, with the vacuum along +z.", "each": [{"state": "the starting surface", "formula": "Li₇₅F₇₅", "bonded_neighbours_Å": {"Li52": "F110 1.95, F129 1.99, F124 1.99, F122 1.99, F123 1.99"}, "bonds_that_tie_it_to_the_surface_Å": {"Li52": [1.95, 1.99, 1.99, 1.99, 1.99]}, "bader_charges_e": {"Li52": 0.92}, "gap_eV": {"r²SCAN+rVV10": 7.77, "HSE06-D3(BJ)": 8.75}, "band_edges_from_the_vacuum_eV": {"r²SCAN+rVV10": {"highest_filled": -8.18, "lowest_empty": -0.41}, "HSE06-D3(BJ)": {"highest_filled": -9.27, "lowest_empty": -0.53}}, "dipole_e_Å": -0.02, "positions_Å": "Li52 5.80 5.79 13.93; F110 5.79 5.79 11.98; F122 6.81 7.50 13.99; F123 4.77 4.09 13.99; F124 7.50 4.77 13.99; F129 4.09 6.81 13.99"}, {"state": "the surface with 1 PMe₃ on its Li atom", "formula": "Li₇₅PC₃H₉F₇₅", "other_starts_relaxed_by_dft_lie_higher_by_eV": [0.0], "bonded_neighbours_Å": {"Li52": "F129 1.99, F123 2.02, F122 2.02, F124 2.04, F110 2.10, P151 2.74"}, "bonds_that_tie_it_to_the_surface_Å": {"Li52": [1.99, 2.02, 2.02, 2.04, 2.1]}, "ligands'_bonds_to_metal_atoms_Å": ["PMe₃: P151–Li52 2.74"], "rise_from_its_starting_place_Å": 0.16, "bader_charges_e": {"Li52": 0.91, "P151": 1.61, "sum over the ligands": 0.02}, "gap_eV": {"r²SCAN+rVV10": 5.08, "HSE06-D3(BJ)": 5.41}, "band_edges_from_the_vacuum_eV": {"r²SCAN+rVV10": {"highest_filled": -5.41, "lowest_empty": -0.34}, "HSE06-D3(BJ)": {"highest_filled": -5.97, "lowest_empty": -0.56}}, "dipole_e_Å": 0.27, "positions_Å": "Li52 5.78 5.80 14.09; F110 5.79 5.79 11.99; F122 6.83 7.52 13.98; F123 4.76 4.06 13.98; F124 7.53 4.75 13.97; F129 4.07 6.82 13.98; P151 6.38 5.45 16.74; C152 8.06 6.11 17.05; C153 6.68 3.67 17.05; C154 5.55 5.92 18.32; H155 8.75 5.72 16.30; H156 8.44 5.83 18.04; H157 8.06 7.20 16.97; H158 7.35 3.27 16.29; H159 7.14 3.50 18.03; H160 5.74 3.11 17.00; H161 5.44 7.00 18.36; H162 4.56 5.48 18.35; H163 6.12 5.59 19.19"}, {"state": "PMe₃", "formula": "PC₃H₉", "bader_charges_e": {"P1": 1.6}}, {"state": "the surface without its Li atom and 1 F", "formula": "Li₇₄F₇₄", "other_starts_relaxed_by_dft_lie_higher_by_eV": [0.29, 0.37], "bonded_neighbours_Å": {"F109": "Li59 1.89, Li22 1.92, Li50 1.93, Li53 1.93, Li51 1.97", "F123": "Li46 1.85, Li73 1.90, Li52 1.90, Li51 1.93", "F121": "Li57 1.85, Li74 1.89, Li73 1.93, Li50 1.95", "F122": "Li61 1.85, Li55 1.89, Li52 1.93, Li53 1.96", "Li59": "F92 1.85, F109 1.89, F112 1.97, F111 1.97, F113 2.01", "Li57": "F130 1.83, F121 1.85, F111 1.93, F126 1.95", "Li61": "F129 1.83, F122 1.85, F112 1.93, F127 1.94", "Li60": "F132 1.81, F127 1.90, F126 1.90, F113 1.91"}, "gap_eV": {"r²SCAN+rVV10": 7.39, "HSE06-D3(BJ)": 8.46}, "dipole_e_Å": -0.04, "positions_Å": "Li57 5.30 8.70 13.92; Li59 4.14 6.78 11.80; Li60 2.19 7.95 13.91; Li61 3.00 4.86 13.92; F109 5.76 5.81 11.91; F121 6.83 7.66 14.01; F122 4.63 3.99 14.01; F123 7.63 4.69 14.00"}, {"state": "LiF(PMe₃)", "formula": "LiPC₃H₉F", "bonded_neighbours_Å": {"Li1": "F2 1.60, P3 2.58"}, "bader_charges_e": {"Li1": 0.9, "F2": -0.93, "P3": 1.56}, "homo_lumo_gap_eV": {"r²SCAN+rVV10": 5.09, "HSE06-D3(BJ)": 5.91}, "positions_Å": "Li1 10.38 9.95 8.08; F2 11.51 11.04 7.79; P3 8.49 8.26 8.56; C4 7.59 7.61 7.10; C5 8.95 6.72 9.43; C6 7.12 8.88 9.59; H7 8.29 7.09 6.44; H8 6.80 6.92 7.40; H9 7.15 8.44 6.54; H10 9.40 6.96 10.39; H11 9.69 6.17 8.84; H12 8.08 6.08 9.58; H13 6.36 8.10 9.74; H14 7.50 9.19 10.57; H15 6.65 9.74 9.12"}, {"state": "LiF", "formula": "LiF", "bonded_neighbours_Å": {"Li1": "F2 1.57"}, "bader_charges_e": {"Li1": 0.93, "F2": -0.93}}]}, "run_times": ["r²SCAN+rVV10 relaxation in our DFT code, with the learned potential PET-MAD choosing the steps, 9 runs (148 to 163 atoms): 31 to 183 s each on 16 vCPUs (AMD EPYC, Intel Xeon).", "r²SCAN+rVV10 single point in our DFT code, with a search for lower electronic states, 9 runs (148 to 163 atoms): 37 to 80 s each on 16 vCPUs (AMD EPYC, Intel Xeon).", "search for low forms with the learned potential PET-MAD and D3(BJ), 5 runs (148 to 163 atoms): 1,773 to 4,570 s each on 16 vCPUs (AMD EPYC).", "search for low forms with the learned potential PET-MAD and D3(BJ) (150 atoms): 2,398 s on 32 vCPUs (AMD EPYC).", "rev-vdW-DF2 single point in our DFT code, with a search for lower electronic states, 4 runs (148 to 163 atoms): 28 to 56 s each on 16 vCPUs (AMD EPYC, Intel Xeon 6975P-C).", "RPBE single point in our DFT code, with a search for lower electronic states, 4 runs (148 to 163 atoms): 17 to 60 s each on 16 vCPUs (AMD EPYC).", "HSE06-D3(BJ) single point in our DFT code, with a search for lower electronic states, 3 runs (148 to 150 atoms): 11 to 21 s each on one H200.", "ωB97M-V single point in our DFT code, with a search for lower electronic states, 3 runs (148 to 150 atoms): 18 to 25 s each on one H200.", "HSE06-D3(BJ) single point in our DFT code, with a search for lower electronic states (163 atoms): 15 s on one H100.", "ωB97M-V single point in our DFT code, with a search for lower electronic states (163 atoms): 23 s on one H100.", "search for a molecule's low forms with the learned potential OrbMol-v2, 3 runs (2 to 15 atoms): 13 to 26 s each on 8 vCPUs (AMD EPYC).", "r²SCAN+rVV10 relaxation of a molecule in our DFT code, with the learned potential OrbMol-v2 choosing the steps, 3 runs (2 to 15 atoms): 14 to 60 s each on 16 vCPUs (AMD EPYC).", "r²SCAN+rVV10 single point of a molecule in our DFT code, with a search for lower electronic states, 3 runs (2 to 15 atoms): 37 to 145 s each on 8 vCPUs (AMD EPYC, Intel Xeon).", "rev-vdW-DF2 single point of a molecule in our DFT code, with a search for lower electronic states, 3 runs (2 to 15 atoms): 20 to 106 s each on 8 vCPUs (AMD EPYC, Intel Xeon).", "RPBE single point of a molecule in our DFT code, with a search for lower electronic states, 3 runs (2 to 15 atoms): 9 to 62 s each on 8 vCPUs (AMD EPYC, Intel Xeon).", "HSE06-D3(BJ) single point of a molecule in our DFT code, with a search for lower electronic states, 2 runs (2 to 13 atoms): 18 to 32 s each on 8 vCPUs (AMD EPYC).", "ωB97M-V single point of a molecule in our DFT code, with a search for lower electronic states, 2 runs (2 to 13 atoms): 49 to 83 s each on 8 vCPUs (AMD EPYC).", "HSE06-D3(BJ) single point of a molecule in our DFT code, with a search for lower electronic states (15 atoms): 11 s on one H100.", "ωB97M-V single point of a molecule in our DFT code, with a search for lower electronic states (15 atoms): 46 s on one H100.", "r²SCAN+rVV10 single point of the bulk crystal in our DFT code, with a search for lower electronic states (2 atoms): 3 s on 16 vCPUs (AMD EPYC).", "rev-vdW-DF2 single point of the bulk crystal in our DFT code, with a search for lower electronic states (2 atoms): 4 s on 16 vCPUs (AMD EPYC).", "RPBE single point of the bulk crystal in our DFT code, with a search for lower electronic states (2 atoms): 3 s on 16 vCPUs (AMD EPYC).", "HSE06-D3(BJ) single point of the bulk crystal in our DFT code, with a search for lower electronic states (2 atoms): 16 s on 16 vCPUs (AMD EPYC).", "ωB97M-V single point of the bulk crystal in our DFT code, with a search for lower electronic states (2 atoms): 17 s on one H200."]}